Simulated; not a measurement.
{"formula": "Bi2GeO5", "space_group": "Pnma", "property": "Bader charges", "method": {"name": "r²SCAN, with Bader's analysis of the density", "program": "our DFT code", "known_error": "In our tests on over 100 crystals, our DFT code's and VASP's mean charges of an element differed by 0.01 e in the median, and by about 0.3 e at most, in perchlorates, where our DFT code's match a calculation with all the electrons."}, "notes": ["Sites are numbered by element in the order of the structure's list, and are given only where an element's atoms differ by 0.05 e or more.", "A Bader charge is not an oxidation state: in a salt it's usually smaller, and in an alloy it also counts how the atoms share the space.", "Our own script averages the atoms' charges, and gives any maximum of the density on a bond between two like atoms of a non-metal or metalloid to those atoms.", "The values leave out spin–orbit coupling.", "The remaining notes are on the crystal's structure and ground state.", "A real form can lie above another if it is made at high pressure or temperature. DFT can also misrank two forms, as r²SCAN puts rutile above anatase, and hcp Co above bcc.", "With spin–orbit coupling a gap in r²SCAN is usually too narrow, so it needn't be nearer the real one than the gap without."], "caution": "The crystal's structure or ground state is in some doubt; see the notes after the results.", "values": {"mean_charges_e": {"Bi": 1.99, "Ge": 2.46, "O": -1.29}, "charges_of_unlike_sites_e": {"O1": -1.25, "O2": -1.31, "O3": -1.28, "O4": -1.32, "O5": -1.29}, "mean_basin_volumes_Å3": {"Bi": 19.5, "Ge": 7.4, "O": 14.6}}, "structure": {"cell": {"a": 11.172, "b": 3.924, "c": 10.954}, "sites": [["Bi", "4c", 0.0678, 0.25, 0.2123], ["Bi", "4c", 0.1425, 0.25, 0.5448], ["Ge", "4c", 0.2124, 0.25, 0.8569], ["O", "4c", 0.0091, 0.25, 0.3963], ["O", "4c", 0.0636, 0.25, 0.8098], ["O", "4c", 0.2549, 0.25, 0.0148], ["O", "4c", 0.2611, 0.25, 0.369], ["O", "4c", 0.3199, 0.25, 0.7363]], "relaxed_in": "r²SCAN", "starting_structure": "a calculated one from the Materials Project"}, "ground_state": {"method": "r²SCAN", "program": "our DFT code", "energy_above_hull_meV_per_atom": 52, "magnetic_order": "none"}, "notes_on_the_results": {"notes": ["The remaining notes are on the crystal's structure and ground state.", "Another structure of this formula, one from the Materials Project in space group Cmc2_1, lies 44 meV per atom below the crystal.", "The ground state's band edges weren't searched for again with spin–orbit coupling, so its gap with that may be too wide.", "Without spin–orbit coupling, a wide gap in r²SCAN of an oxide of Bi is typically within about 10% of the measured edge of absorption."]}, "run_times": {"this_property": ["Our DFT code, r²SCAN single point with Bader charges (32 atoms, 90 k-points): 23 s on 16 vCPUs (AMD EPYC)."]}}